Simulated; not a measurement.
{"formula": "SrAgBi", "space_group": "P6_3/mmc", "property": "shifts of the vibrations at Γ with pressure", "method": {"name": "harmonic modes at Γ, from force constants by displacements in r²SCAN+rVV10, in cells with 2% less and more volume, with the shape and atoms relaxed", "program": "The DFT code, with our own scripts for the modes and their slopes", "known_error": "In our only test on a metal, Sb, the slope was nearly twice the measured one, while in 14 insulators without moments, half of 62 measured slopes, all under 10 cm⁻¹ per GPa, were met within 0.4."}, "notes": ["A Grüneisen parameter is −d ln ν/d ln V, and a slope is that times the frequency over the bulk modulus, both at zero pressure and 0 K.", "A line whose frequency is imaginary or zero is given no shift.", "Under 50 cm⁻¹ neither a Grüneisen parameter nor a slope counts as a value, since a small error in the forces can change them much.", "In our tests, two codes' Grüneisen parameters differed by up to 0.15 for lines above 170 cm⁻¹, and mostly by up to 0.4 for those from 90 to 150, and none under 90 was compared. For a line near 90 cm⁻¹ that pressure softens fast, they were −5.9 and −4.4.", "In our tests on 20 non-magnetic metals in r²SCAN, 1.5 times the k-points along each axis changed the highest line's Grüneisen parameter by 3% or less in 18, and by 10 and 14% in the other two.", "A negative frequency is an imaginary one.", "The k-points can move a metal's low modes far: in our tests a denser mesh raised one by half in one metal, and made a large imaginary one real in another.", "The vibrations are calculated without spin–orbit coupling, which can shift them with such heavy atoms."], "caution": "Some of these results are doubtful; see the notes after them.", "values": {"highest_mode_slope_cm-1_per_GPa": 5.1, "highest_mode_gruneisen_parameter": 1.4, "least_gruneisen_parameter_of_modes_from_50_cm-1": 1.1, "modes": [{"frequency_cm-1": -20, "symmetry": "A2u", "allowed_in": "infrared", "gruneisen_parameter": null, "slope_cm-1_per_GPa": null, "kinetic_energy_and_motion": "Ag 63%, Bi 36%"}, {"frequency_cm-1": 40, "symmetry": "B1g", "allowed_in": "neither Raman nor infrared", "gruneisen_parameter": null, "slope_cm-1_per_GPa": null, "kinetic_energy_and_motion": "Ag 82%, Bi 18%"}, {"frequency_cm-1": 48, "symmetry": "E2g", "allowed_in": "Raman", "gruneisen_parameter": null, "slope_cm-1_per_GPa": null, "kinetic_energy_and_motion": "Bi 62%, Ag 38%"}, {"frequency_cm-1": 57, "symmetry": "B1g", "allowed_in": "neither Raman nor infrared", "gruneisen_parameter": 1.1, "slope_cm-1_per_GPa": 1.6, "kinetic_energy_and_motion": "Bi 82%, Ag 18%"}, {"frequency_cm-1": 83, "symmetry": "E2u", "allowed_in": "neither Raman nor infrared", "gruneisen_parameter": 2.3, "slope_cm-1_per_GPa": 4.9, "kinetic_energy_and_motion": "Sr 100%"}, {"frequency_cm-1": 95, "symmetry": "E1u", "allowed_in": "infrared", "gruneisen_parameter": 2.4, "slope_cm-1_per_GPa": 5.7, "kinetic_energy_and_motion": "Sr 78%"}, {"frequency_cm-1": 100, "symmetry": "A2u", "allowed_in": "infrared", "gruneisen_parameter": 2.0, "slope_cm-1_per_GPa": 5.2, "kinetic_energy_and_motion": "Sr 78%"}, {"frequency_cm-1": 137, "symmetry": "E1u", "allowed_in": "infrared", "gruneisen_parameter": 1.4, "slope_cm-1_per_GPa": 5.0, "kinetic_energy_and_motion": "Ag 62%, Bi 37%; stretches Ag–Bi"}, {"frequency_cm-1": 138, "symmetry": "E2g", "allowed_in": "Raman", "gruneisen_parameter": 1.4, "slope_cm-1_per_GPa": 5.1, "kinetic_energy_and_motion": "Ag 62%, Bi 38%; stretches Ag–Bi"}, {"frequency_cm-1": 141, "symmetry": "B2u", "allowed_in": "neither Raman nor infrared", "gruneisen_parameter": 1.4, "slope_cm-1_per_GPa": 5.1, "kinetic_energy_and_motion": "Sr 100%"}], "bulk_modulus_GPa": 39, "percent_change_of_axes_for_1_percent_of_volume": {"a": 0.18, "c": 0.64}}, "structure": {"cell": {"a": 4.879, "c": 8.596}, "sites": [["Sr", "2a", 0, 0, 0], ["Ag", "2c", "1/3", "2/3", 0.25], ["Bi", "2d", "1/3", "2/3", 0.75]], "relaxed_in": "r²SCAN+rVV10", "starting_structure": "a measured one from the Crystallography Open Database"}, "ground_state": {"method": "r²SCAN+rVV10", "program": "dft", "energy_above_hull_meV_per_atom": 0, "magnetic_order": "none"}, "notes_on_the_results": {"notes": ["If it's really a metal, free electrons largely hide the infrared lines.", "The lowest frequency is too near zero to tell whether the crystal would distort, since for such a vibration a real one under 20 cm⁻¹ can't be told from an imaginary one.", "Its harmonic spectrum, by frozen waves, has a mode of 19i cm⁻¹ at Γ, so the crystal may distort at 0 K, and all of this is for the undistorted structure.", "The remaining notes are on the crystal's structure and ground state.", "The ground state's bands, in r²SCAN+rVV10, touch or overlap only slightly, and that functional can close a real gap."]}, "run_times": {"this_property": ["r²SCAN+rVV10 relaxation in a fixed cell, 5 runs (6 atoms, 600 k-points, 1 step): 6 to 8 s each on 16 vCPUs (AMD EPYC), summing to 38 s.", "r²SCAN+rVV10 finite-difference Γ-point phonons with their ground state, 3 runs (6 atoms, 600 k-points): 84 s to 1.8 min each on 16 vCPUs (AMD EPYC), summing to 4.7 min.", "Together these used 85 vCPU-minutes."]}}